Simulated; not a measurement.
{"formula": "HoNbO4", "space_group": "C2/c", "property": "surface energy and band edges", "of": {"face": "(1 1 -1)", "termination": "O, with Ho at 0.20 Å beneath it as cut"}, "method": {"name": "r²SCAN on a slab, with HSE06 for the band edges that are marked so", "program": "our DFT code", "known_error": "In our tests on ten faces, ionisation energies were on average 0.4 eV off in HSE06 and 0.8 in r²SCAN, and up to 1.1 and 1.7 too low (MgO), and seven faces' affinities 0.3 and 0.4 eV off on average, and up to 0.9 and 1.2; the surface energy is untested."}, "notes": ["The cut breaks 19.0 Ho–O (2.30 to 2.36 Å) and 6.3 Nb–O (2.46 Å) bonds per nm², for the two new faces together.", "The band edges leave out the 4f levels of Ho, which may really lie in the gap and set the ionisation energy or the affinity.", "The slab is bare and stoichiometric. A learned potential (PET-OMat) chose its cut and starting positions, from which r²SCAN relaxed it, with its middle held. A reconstruction may have been missed.", "The remaining notes are on the crystal's structure and ground state.", "Ho is calculated as trivalent, with its 4f electrons held in the core, so their moment and levels are left out. Its PAW file is pslibrary's, regenerated with an added f projector that was set by agreement with VASP.", "The gap in r²SCAN is usually too narrow, but the 4f levels that are left out, above all Pr's and Tb's, can really lie inside a wide gap, and make the real one narrower still."], "caution": "Some of these results are doubtful; see the notes after them.", "structure": {"cell": {"a": 7.057, "b": 10.915, "c": 5.078, "beta": 131.96}, "sites": [["Ho", "4e", 0, 0.1283, 0.25], ["Nb", "4e", 0, 0.6088, 0.25], ["O", "8f", 0.162, 0.2888, 0.662], ["O", "8f", 0.2484, 0.4677, 0.2034]], "relaxed_in": "r²SCAN", "starting_structure": "a calculated one from the Materials Project", "slab": {"atoms": 60, "thickness_A": 23.0, "surface_cell": {"a": 5.26, "b": 6.5, "gamma": 112.2}}}, "values": {"surface_energy_J_per_m2": 1.34, "ionisation_energy_eV": 5.96, "electron_affinity_eV": 1.82, "ionisation_energy_hse06_eV": 6.66, "electron_affinity_hse06_eV": 1.43, "gap_at_face_eV": 4.14, "tensile_surface_stress_averaged_over_directions_N_per_m": 1.2, "outer_atoms_move_out_from_slab_middle_A": {"O": 0.07}}, "ground_state": {"method": "r²SCAN", "program": "our DFT code", "energy_above_hull_meV_per_atom": 0, "magnetic_order_without_4f_moments": "none"}, "notes_on_the_results": {"notes": ["The surface stress isn't converged with thickness: a thinner slab gives 1.7 N/m."]}, "run_times": {"this_property": ["The learned potential PET-OMat, first guess at the structure, which DFT may not use (12 atoms): 9 s on 4 vCPUs (Intel Xeon).", "The learned potential PET-OMat, screening and relaxations of candidate slabs, 3 runs (at most 128 atoms): from 1.7 min (1 face) to 7.5 min (14 faces) on 16 vCPUs (AMD EPYC), summing to 11 min.", "Our DFT code, r²SCAN relaxation in a fixed cell, 2 runs (16 k-points, cell with vacuum, 6 steps): 33 s (36 atoms) and 63 s (24 atoms) on 4 vCPUs (Intel Xeon).", "Our DFT code, r²SCAN relaxation in a fixed cell, 4 runs (12 k-points, cell with vacuum): from 15 s (36 atoms, 7 steps) to 98 s (60 atoms, 7 steps) on 16 vCPUs, summing to 3.5 min.", "Our DFT code, r²SCAN single point, 5 runs (cell with vacuum): from 12 s (24 atoms, 9 k-points) to 24 s (24 atoms, 16 k-points) on 4 vCPUs, summing to 1.7 min.", "Our DFT code, r²SCAN single point, 4 runs (16 k-points, cell with vacuum): from 16 s (36 atoms) to 78 s (60 atoms) on 16 vCPUs (Intel Xeon), summing to 2.6 min.", "Our DFT code, r²SCAN single point, 3 runs (12 atoms): from 7 s (80 k-points) to 10 s (96 k-points) on 4 vCPUs (AMD EPYC 9R45), summing to 26 s.", "Our DFT code, r²SCAN single point with band energies, 3 runs: from 5 s (12 atoms, 45 k-points, bands at 1 k-point) to 1.7 min (36 atoms, 16 k-points, bands at 38 k-points, cell with vacuum) on 4 vCPUs (Intel Xeon), summing to 1.9 min.", "Our DFT code, r²SCAN single point with band energies, 2 runs (60 atoms, 16 k-points, bands at 29 k-points, cell with vacuum): 33 to 84 s each on 16 vCPUs (AMD EPYC).", "Our DFT code, HSE06 single point with band energies (12 atoms, 45 k-points, bands at 7 k-points): 2.2 min on 16 vCPUs (Intel Xeon).", "Our DFT code, HSE06 single point, 3 runs (cell with vacuum): from 71 s (24 atoms, 9 k-points) to 8.8 min (36 atoms, 6 k-points) on 16 vCPUs, summing to 16 min.", "Together these used 10 vCPU-hours.", "These runs were for 3 cuts of its faces together."]}}